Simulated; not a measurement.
{"formula": "LiCuThS3", "space_group": "Cmcm", "property": "spin–orbit splittings at the band edges", "method": {"name": "r²SCAN with spin–orbit coupling", "program": "dft", "known_error": "In our tests on 11 semiconductors with no atom heavier than tellurium, r²SCAN's split-off energies were typically 5% under the measured ones (in Carrier and Wei, arXiv:cond-mat/0403409), while its gaps are usually too narrow, and its spin splittings have had only one test against measurement (Sakano et al., arXiv:1205.3005)."}, "notes": ["The bands, and so the gap, were made self-consistent with spin–orbit coupling, with no atom moved.", "The crystal has an inversion, which with time reversal keeps every level twofold, so no band's spins are split.", "Coordinates of k are in the reciprocal axes of the conventional cell.", "The remaining notes are on the crystal's structure and ground state.", "r²SCAN puts Cu's and Ag's filled d levels too high, so such a compound's gap is typically 0.6 to 1.1 eV too narrow, and can close."], "structure": {"cell": {"a": 3.968, "b": 12.157, "c": 10.624}, "sites": [["Li", "4c", 0, 0.2475, 0.25], ["Cu", "4c", 0, 0.5227, 0.25], ["Th", "4a", 0, 0, 0], ["S", "4c", 0, 0.9132, 0.25], ["S", "8f", 0, 0.3587, 0.5826]], "relaxed_in": "r²SCAN", "starting_structure": "a calculated one from the Open Quantum Materials Database"}, "values": {"r²SCAN_gap_without_the_coupling_eV": 2.01, "r²SCAN_gap_with_the_coupling_eV": 2.0, "valence_top_at": "Γ", "conduction_bottom_at": "zone-boundary point k = (0, 1, 0)", "valence_spin_splitting_meV": 0, "valence_spin_splitting_coefficient_α_eV_Å": 0, "conduction_spin_splitting_meV": 0, "conduction_spin_splitting_coefficient_α_eV_Å": 0}, "ground_state": {"method": "r²SCAN", "program": "dft", "energy_above_hull_meV_per_atom": 70, "magnetic_order": "none"}, "notes_on_the_results": {"notes": ["Without the coupling, neither edge is a threefold level that lies clear of the other bands, so no split-off energy is given."]}, "run_times": {"this_property": ["r²SCAN+SOC single point with band energies (12 atoms, 48 k-points, with a search for the band edges over many further k-points): 9 s on 16 vCPUs (AMD EPYC)."]}}